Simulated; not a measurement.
{"material": "amorphous Ta₀.₈Zr₀.₂O₂.₄ on InAs", "family": "amorphous insulators on silicon, germanium and other cubic channels", "design": {"channel": "InAs", "host": "Ta", "guest": "Zr", "share": 0.2, "nitrogen": 0}, "what": "one cell of amorphous Ta₀.₈Zr₀.₂O₂.₄", "formula": "Ta24Zr6O72", "method": "Quenched from the melt with the learned potential PET-MAD, which also gave the vibrations, and relaxed with its cell in r²SCAN (our DFT code). The gap with vibrations is from one snapshot, so its difference from the gap at rest is noisy. A gap is at Γ. It passes over one filled level for every 20 anions, and up to as many empty ones that are spread over fewer than ten atoms. The optical permittivity is from r²SCAN in VASP.", "check_against_measurements": {"summary": "This method failed its check, against internal photoemission from one group on 12 channels and photoemission from seven groups on silicon. Between channels, a change in the insulator's conduction edge over the channel's valence edge was 0.68 eV off (root mean square), where 0.5 was allowed and predicting no change gives 0.70. A change of insulator was 0.69 eV off for electrons, against 0.64, and 0.87 for holes, against 0.92. Without silica, both were about twice as far off as predicting no change. Against internal photoemission, the conduction edges of insulators other than silica lay 0.5 eV too low on silicon, on average, and 0.5 eV too high on germanium. Barriers for holes were 0.7 eV too high on average, and Al₂O₃'s and HfO₂'s on silicon 0.9 to 2.3 eV too high. Nine of the alloy channels weren't compared, SiGe among them. The channel's gap, which the barrier for electrons subtracts, is unchecked, as are the density, the permittivity and the bonds.", "properties": {}}, "caveats": ["By our own rule, a cell is partly crystallised if its cations' strongest Bragg peak is over half a perfect crystal's. Glassy ones have 0.15 to 0.4 of it, and some lie between.", "The hybrid's gaps of these glasses can miss those of real films by about 2 eV either way. Silica's is 9.9 eV against a measured 8.9 (Afanas'ev and Stesmans, 2000)."], "quench_ps": 13.8, "partly_crystallised": false, "density_g_cm3": 6.563, "optical_permittivity_zz": 4.04, "gap_ev": {"r2scan": 3.932, "hse06": 4.988, "dielectric_dependent_pbe0": 5.733, "dielectric_dependent_pbe0_with_vibrations": 5.584}, "cations": {"Ta": {"anions_around": 5.583, "median_bond_angstrom": 1.957}, "Zr": {"anions_around": 6.5, "median_bond_angstrom": 2.141}}, "largest_force_left_ev_angstrom": 0.044, "structure_from_learned_potential": {"lattice_angstrom": [[11.525, 0.0, 0.0], [0.0, 11.525, 0.0], [0.0, 0.0, 11.525]], "sites_fractional": [["O", 0.0547, 0.9302, 0.893], ["O", 0.9388, 0.1522, 0.8933], ["O", 0.8258, 0.0319, 0.2736], ["O", 0.3074, 0.9476, 0.6093], ["Ta", 0.7843, 0.6562, 0.7647], ["Zr", 0.2089, 0.9588, 0.0104], ["O", 0.0818, 0.586, 0.5959], ["Ta", 0.1597, 0.6583, 0.1243], ["O", 0.8173, 0.876, 0.083], ["O", 0.9474, 0.7009, 0.7501], ["Ta", 0.024, 0.3787, 0.2129], ["O", 0.8398, 0.7004, 0.9257], ["O", 0.1186, 0.495, 0.1152], ["O", 0.5631, 0.7323, 0.0296], ["O", 0.6822, 0.1243, 0.7756], ["Ta", 0.1099, 0.4303, 0.9394], ["Ta", 0.9961, 0.0315, 0.7639], ["Ta", 0.8284, 0.7372, 0.3858], ["O", 0.4027, 0.3163, 0.1559], ["Ta", 0.4607, 0.2057, 0.2573], ["O", 0.1442, 0.7883, 0.4849], ["O", 0.8479, 0.365, 0.1453], ["O", 0.7353, 0.3053, 0.9123], ["Ta", 0.9237, 0.9299, 0.1888], ["O", 0.5614, 0.3697, 0.719], ["O", 0.5019, 0.9471, 0.7168], ["O", 0.7762, 0.5664, 0.6268], ["O", 0.2942, 0.9366, 0.8552], ["O", 0.3859, 0.7896, 0.3492], ["O", 0.7002, 0.5422, 0.8454], ["O", 0.188, 0.7816, 0.0058], ["O", 0.5785, 0.9307, 0.2441], ["O", 0.7891, 0.6873, 0.2227], ["Ta", 0.7653, 0.4476, 0.5127], ["O", 0.6823, 0.7766, 0.7447], ["O", 0.0457, 0.2985, 0.0607], ["O", 0.4944, 0.9886, 0.4454], ["O", 0.3436, 0.9028, 0.1234], ["O", 0.7428, 0.378, 0.3381], ["O", 0.3259, 0.6251, 0.0791], ["O", 0.3493, 0.3816, 0.6346], ["Ta", 0.2361, 0.2564, 0.7033], ["Ta", 0.7492, 0.1586, 0.6169], ["Ta", 0.1008, 0.4542, 0.4933], ["O", 0.1367, 0.3244, 0.5732], ["O", 0.2628, 0.125, 0.035], ["O", 0.1871, 0.6964, 0.2734], ["Zr", 0.7342, 0.7192, 0.0601], ["O", 0.3463, 0.7266, 0.5876], ["Ta", 0.4388, 0.6502, 0.9696], ["Zr", 0.0288, 0.7501, 0.9127], ["O", 0.3618, 0.0791, 0.2849], ["O", 0.6321, 0.9697, 0.9253], ["O", 0.6178, 0.1625, 0.287], ["O", 0.9443, 0.5225, 0.2558], ["O", 0.3331, 0.2247, 0.831], ["O", 0.1139, 0.5895, 0.9121], ["O", 0.5224, 0.2757, 0.9359], ["Ta", 0.3607, 0.2466, 0.999], ["Ta", 0.6067, 0.404, 0.8616], ["O", 0.1677, 0.7665, 0.7455], ["O", 0.4026, 0.7216, 0.8304], ["O", 0.1263, 0.3956, 0.3359], ["Ta", 0.0491, 0.7494, 0.6154], ["O", 0.0225, 0.9145, 0.6526], ["O", 0.501, 0.1317, 0.088], ["O", 0.5939, 0.4332, 0.5089], ["O", 0.8388, 0.9483, 0.7928], ["Ta", 0.4214, 0.9235, 0.2613], ["O", 0.4394, 0.2876, 0.3993], ["O", 0.1518, 0.3695, 0.7953], ["O", 0.0057, 0.7152, 0.0871], ["O", 0.7537, 0.5837, 0.3957], ["O", 0.7015, 0.5396, 0.0979], ["O", 0.9077, 0.7341, 0.5259], ["O", 0.7659, 0.1544, 0.4475], ["Zr", 0.7978, 0.2168, 0.2635], ["O", 0.8998, 0.125, 0.6595], ["O", 0.2616, 0.3735, 0.989], ["Ta", 0.7829, 0.5081, 0.2339], ["O", 0.9675, 0.2385, 0.2814], ["Zr", 0.6351, 0.1367, 0.9776], ["O", 0.1299, 0.1273, 0.7328], ["O", 0.345, 0.1705, 0.5954], ["O", 0.7688, 0.3235, 0.6185], ["O", 0.6934, 0.9956, 0.5891], ["O", 0.7767, 0.1663, 0.083], ["Ta", 0.276, 0.7036, 0.4432], ["Ta", 0.8884, 0.2729, 0.9813], ["Zr", 0.6676, 0.0093, 0.3951], ["Ta", 0.4431, 0.0371, 0.5926], ["O", 0.9329, 0.4407, 0.4829], ["Ta", 0.6795, 0.9505, 0.7694], ["O", 0.0619, 0.9798, 0.1261], ["O", 0.9493, 0.8231, 0.3085], ["O", 0.2453, 0.5455, 0.4497], ["O", 0.488, 0.5031, 0.9303], ["O", 0.9434, 0.4094, 0.9058], ["Ta", 0.3174, 0.8327, 0.7331], ["O", 0.7167, 0.8416, 0.4117], ["Ta", 0.4792, 0.3261, 0.5592], ["O", 0.5607, 0.1792, 0.5851]]}, "structure_after_r2scan": {"lattice_angstrom": [[11.466, -0.183, 0.106], [-0.183, 11.603, -0.205], [0.106, -0.205, 11.497]], "sites_fractional": [["O", 0.0558, 0.9393, 0.888], ["O", 0.9379, 0.1559, 0.8881], ["O", 0.8258, 0.0177, 0.2608], ["O", 0.3098, 0.9548, 0.6114], ["Ta", 0.7852, 0.6551, 0.7692], ["Zr", 0.2124, 0.9676, 0.013], ["O", 0.0889, 0.5929, 0.5924], ["Ta", 0.1517, 0.6712, 0.1215], ["O", 0.8028, 0.8569, 0.0798], ["O", 0.9459, 0.7134, 0.7472], ["Ta", 0.0219, 0.3825, 0.2134], ["O", 0.8507, 0.6872, 0.9288], ["O", 0.1007, 0.5108, 0.112], ["O", 0.562, 0.7205, 0.0287], ["O", 0.6819, 0.1196, 0.7722], ["Ta", 0.1006, 0.4414, 0.9374], ["Ta", 0.9985, 0.0359, 0.7619], ["Ta", 0.8262, 0.7303, 0.3866], ["O", 0.4062, 0.3115, 0.1613], ["Ta", 0.4668, 0.2009, 0.2574], ["O", 0.1492, 0.7935, 0.4812], ["O", 0.8451, 0.3586, 0.1471], ["O", 0.7309, 0.3049, 0.9176], ["Ta", 0.9244, 0.906, 0.1767], ["O", 0.5653, 0.3596, 0.7296], ["O", 0.4979, 0.9369, 0.714], ["O", 0.7842, 0.5568, 0.6366], ["O", 0.2976, 0.9467, 0.8566], ["O", 0.3875, 0.7869, 0.3386], ["O", 0.6903, 0.55, 0.8588], ["O", 0.1838, 0.7923, 0.0008], ["O", 0.5811, 0.9232, 0.239], ["O", 0.7859, 0.6721, 0.2232], ["Ta", 0.7727, 0.441, 0.5143], ["O", 0.6845, 0.7717, 0.7463], ["O", 0.0428, 0.3062, 0.0555], ["O", 0.4929, 0.9821, 0.4408], ["O", 0.3425, 0.9098, 0.1221], ["O", 0.7489, 0.3654, 0.3466], ["O", 0.3152, 0.6366, 0.0719], ["O", 0.3552, 0.3859, 0.6359], ["Ta", 0.2397, 0.2651, 0.7012], ["Ta", 0.753, 0.1529, 0.6141], ["Ta", 0.1096, 0.4579, 0.4926], ["O", 0.1445, 0.3306, 0.5706], ["O", 0.2616, 0.1383, 0.0383], ["O", 0.182, 0.7003, 0.2716], ["Zr", 0.7307, 0.6942, 0.0586], ["O", 0.3517, 0.7364, 0.5826], ["Ta", 0.4323, 0.6491, 0.9618], ["Zr", 0.0294, 0.7613, 0.9069], ["O", 0.3642, 0.0783, 0.2907], ["O", 0.6232, 0.9687, 0.92], ["O", 0.6217, 0.1569, 0.2977], ["O", 0.9379, 0.5192, 0.2632], ["O", 0.3275, 0.2432, 0.8344], ["O", 0.1038, 0.6004, 0.9146], ["O", 0.5172, 0.276, 0.9505], ["Ta", 0.3484, 0.2688, 0.0026], ["Ta", 0.6036, 0.4036, 0.8725], ["O", 0.1687, 0.7752, 0.7422], ["O", 0.4003, 0.7273, 0.8288], ["O", 0.13, 0.4041, 0.3296], ["Ta", 0.0514, 0.7561, 0.611], ["O", 0.0254, 0.9186, 0.6474], ["O", 0.5176, 0.1235, 0.1036], ["O", 0.6008, 0.4319, 0.5207], ["O", 0.8377, 0.9501, 0.7908], ["Ta", 0.4237, 0.9239, 0.2598], ["O", 0.4471, 0.2882, 0.4027], ["O", 0.1537, 0.3795, 0.7958], ["O", 0.001, 0.7461, 0.0966], ["O", 0.751, 0.5742, 0.4013], ["O", 0.6902, 0.5181, 0.104], ["O", 0.9087, 0.7303, 0.5243], ["O", 0.777, 0.137, 0.4447], ["Zr", 0.8025, 0.2, 0.2628], ["O", 0.9016, 0.1198, 0.656], ["O", 0.2516, 0.3911, 0.9984], ["Ta", 0.7757, 0.4952, 0.2392], ["O", 0.9699, 0.2409, 0.2785], ["Zr", 0.6319, 0.1353, 0.977], ["O", 0.1308, 0.1358, 0.7287], ["O", 0.3574, 0.1721, 0.6052], ["O", 0.7754, 0.3157, 0.6136], ["O", 0.6825, 0.9903, 0.5865], ["O", 0.7779, 0.1609, 0.0779], ["Ta", 0.2804, 0.7074, 0.4405], ["Ta", 0.8845, 0.2736, 0.9813], ["Zr", 0.6708, 0.9967, 0.3894], ["Ta", 0.4536, 0.0359, 0.5929], ["O", 0.9411, 0.4409, 0.4839], ["Ta", 0.6788, 0.946, 0.7672], ["O", 0.0581, 0.9805, 0.1222], ["O", 0.9438, 0.8227, 0.3128], ["O", 0.2552, 0.5489, 0.4429], ["O", 0.4716, 0.4977, 0.9256], ["O", 0.9369, 0.4125, 0.9063], ["Ta", 0.3245, 0.8416, 0.7328], ["O", 0.7122, 0.8306, 0.4132], ["Ta", 0.4846, 0.3221, 0.5624], ["O", 0.569, 0.1774, 0.5796]]}, "run_times": ["r²SCAN and HSE06 on the channel's crystal in our DFT code (8 atoms): 52 s on 16 vCPUs (AMD EPYC).", "melt, quench and vibrations of the glass with PET-MAD, 6 runs (102 atoms): 1,715 to 2,335 s each on 4 vCPUs (AMD EPYC).", "r²SCAN relaxation of the glass in our DFT code, 6 runs (102 atoms): 155 to 706 s each on 16 vCPUs (AMD EPYC, Intel Xeon).", "levels of the glass in our DFT code, once with HSE06 and twice with dielectric-dependent PBE0, 6 runs (102 atoms): 249 to 494 s each on 16 vCPUs (AMD EPYC, Intel Xeon).", "melt and quench of the insulator on the channel with PET-MAD, 10 runs (253 atoms): 790 to 1,786 s each on 16 vCPUs (AMD EPYC, Intel Xeon).", "r²SCAN relaxation of the stack in our DFT code, 10 runs (253 atoms): 319 to 765 s each on 16 vCPUs (AMD EPYC, Intel Xeon)."]}